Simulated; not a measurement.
{"formula": "Cr", "space_group": "Pm-3n", "property": "phonon-limited electrical resistivity", "method": {"name": "Harmonic phonons and their coupling to the electrons by linear response in r²SCAN, without spin–orbit coupling, and then the Boltzmann equation, whose result our own script scales to the converged plasma energy", "program": "dft", "known_error": "In our tests it gave 0.8 to 1.4 times the measured resistivities of 15 elements, and over twice that of Cd."}, "notes": ["The mesh of phonons stands for a supercell 14 Å wide. The electrons' smearing of 0.4 eV, with which the phonons were calculated, can hide a weak charge-density wave. For the sums over the Fermi surface, the phonons and their coupling were interpolated onto a much denser mesh.", "The wire is a square one along an edge of the cubic cell, whose walls scatter every electron diffusely. Wires in other directions may differ: in our two tests on cubic metals, they gave up to 7% more in NiAl, and about twice as much in ReO₃.", "In our tests on 20 superconductors, λ in r²SCAN was typically 1.5 times the value inferred from experiment.", "The remaining notes are on the crystal's structure and ground state.", "A real form can lie above another if it is made at high pressure or temperature. DFT can also misrank two forms, as r²SCAN puts rutile above anatase, and hcp Co above bcc."], "caution": "Some of these results are doubtful; see the notes after them.", "structure": {"cell": {"a": 4.509}, "sites": [["Cr", "2a", 0, 0, 0], ["Cr", "6c", 0.25, 0, 0.5]], "relaxed_in": "r²SCAN", "starting_structure": "a calculated one from the Materials Project"}, "values": {"resistivity_300K_microohm_cm": 21, "resistivity_rise_300K_percent_per_K": 0.41, "resistivity_77K_microohm_cm": 1.5, "resistivity_of_8nm_wire_along_best_of_three_axes_300K_microohm_cm": 35, "current_weighted_mean_free_path_300K_nm": 6.6, "drude_lifetime_300K_fs": 16, "electronic_thermal_conductivity_by_wiedemann_franz_300K_W_per_m_K": 34, "plasma_energy_eV": 3.8, "root_mean_square_fermi_speed_1e6_m_per_s": 0.38, "states_of_both_spins_at_fermi_level_per_eV_per_atom": 0.43, "electron_phonon_coupling_lambda": 0.28, "transport_electron_phonon_coupling": 0.28, "phonon_energy_below_which_half_of_the_transport_coupling_lies_meV": 31, "phonon_energy_below_which_half_of_the_resistivity_at_77K_lies_meV": 26}, "measured": ["Measured on Cr (Im-3m): electron–phonon coupling constant 0.13 (femtosecond pump-probe reflectivity).", "Measured on Cr (Im-3m): resistivity 12.8 μΩ cm (293 K).", "Measured on Cr (Im-3m): resistivity 12.7 μΩ cm (273 K).", "Measured on Cr (Im-3m): resistivity 12.9 μΩ cm (300 K)."], "ground_state": {"method": "r²SCAN", "program": "dft", "energy_above_hull_meV_per_atom": 355, "magnetic_order": "none"}, "notes_on_the_results": {"notes": ["The density of states is averaged over much less than 0.1 eV, and a mean over that range differs from it.", "In μΩ cm, the resistivity is 1207 times the transport coupling, λ_tr, over the square of the plasma energy in eV, times 0.89 for how fully 300 K excites the phonons, and times 1.00 for the rest: the current favours the states that scatter least, and the bands change within kT of the Fermi level. The rise with temperature and the value at 77 K are by Ziman's formula, which at 77 K lay 10 to 80% above the full Boltzmann equation in our tests.", "The mean free path isn't scaled to the converged plasma energy, and its convergence with the mesh for the Fermi surface wasn't checked. With an eighth of the points on the mesh for the Fermi surface, the resistivity comes out within 1%, and the wire's differs by 1%. The full mesh's density of states is within 3% of the converged one. The phonons' own mesh wasn't refined. The phonons were calculated directly at none of the wavevectors that would double the primitive cell, so an instability there could be missed.", "The remaining notes are on the crystal's structure and ground state.", "Another structure of this formula, a measured one (COD 5000220) in space group Im-3m, lies 355 meV per atom below the crystal."]}, "run_times": {"this_property": ["r²SCAN single point, 2 runs (8 atoms): 5 s (5×5×5 k-mesh) and 10 s (11×11×11 k-mesh) on 4 vCPUs (AMD EPYC).", "r²SCAN relaxation (8 atoms, 500 k-points, 4 steps): 7 s on 4 vCPUs (AMD EPYC).", "r²SCAN DFPT electron–phonon coupling with its ground state, Boltzmann resistivity and Eliashberg equations (8 atoms, 6×6×6 k-mesh, 3×3×3 q-mesh, 18×18×18 fine k- and q-mesh): 6.3 min on 16 vCPUs (AMD EPYC).", "Together these used 1.7 vCPU-hours."]}}